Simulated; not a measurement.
{"formula": "HfAg", "space_group": "P4/nmm", "property": "formation and cohesive energy", "units": {"formation energy": "eV per atom", "cohesive energy": "eV per atom"}, "notes": ["These energies are for 0 K, without zero-point motion, and without spin–orbit coupling unless their method names it.", "The starting structure is a calculated one from the Materials Project, with 4 atoms in the primitive cell.", "A method without structure_from relaxed the crystal itself. Its time sums all of its runs on this crystal, with any search of magnetic orders. A method with structure_from starts from that ground state, whose runs its time leaves out, and so does one with relaxed_again_from, which then relaxes the crystal by its own method. Runs on elements and free atoms, which many crystals share, are mostly left out too. Machines differ, so like runs' times can differ severalfold. K-points are counted before symmetry."], "notes_on_several_methods": [{"methods": ["r²SCAN in our DFT code", "r²SCAN in VASP 6.6.1", "r²SCAN+rVV10", "r²SCAN+rVV10, corrected for spin–orbit coupling", "r²SCAN, corrected for spin–orbit coupling"], "note": "In tests, the formation energies of hafnium's oxides and nitrides differed by up to 0.07 eV per atom between programs that used the same functional."}], "calculated": {"learned potentials": [{"method": "MACE-MPA-0 (a learned potential that was trained on PBE), at its own relaxed structure and not DFT's", "program": "UPET 0.3.1; MACE 0.3.16; ASE 3.30", "values": {"formation energy": -0.134}, "vCPU_hours": 0.46, "longest_run": "The learned potentials MACE-MPA-0, PET-MAD, PET-OMat and PET-OMATPES, relaxation in each (8 atoms): 59 s on 4 vCPUs (AMD EPYC)", "time_is_shared_with": ["PET-MAD", "PET-OMATPES", "PET-OMat"]}, {"method": "PET-MAD (a learned potential that was trained on r²SCAN), at its own relaxed structure and not DFT's", "program": "UPET 0.3.1; MACE 0.3.16; ASE 3.30", "values": {"formation energy": -0.109}, "vCPU_hours": 0.46, "longest_run": "The learned potentials MACE-MPA-0, PET-MAD, PET-OMat and PET-OMATPES, relaxation in each (8 atoms): 59 s on 4 vCPUs (AMD EPYC)", "time_is_shared_with": ["PET-OMATPES", "PET-OMat", "MACE-MPA-0"]}, {"method": "PET-OMat (a learned potential that was trained on PBE), at its own relaxed structure and not DFT's", "program": "UPET 0.3.1; MACE 0.3.16; ASE 3.30", "values": {"formation energy": -0.137}, "vCPU_hours": 0.46, "longest_run": "The learned potentials MACE-MPA-0, PET-MAD, PET-OMat and PET-OMATPES, relaxation in each (8 atoms): 59 s on 4 vCPUs (AMD EPYC)", "time_is_shared_with": ["PET-MAD", "PET-OMATPES", "MACE-MPA-0"]}, {"method": "PET-OMATPES (a learned potential that was trained on r²SCAN), at its own relaxed structure and not DFT's", "program": "UPET 0.3.1; MACE 0.3.16; ASE 3.30", "values": {"formation energy": -0.111}, "vCPU_hours": 0.46, "longest_run": "The learned potentials MACE-MPA-0, PET-MAD, PET-OMat and PET-OMATPES, relaxation in each (8 atoms): 59 s on 4 vCPUs (AMD EPYC)", "time_is_shared_with": ["PET-MAD", "PET-OMat", "MACE-MPA-0"]}], "the local density approximation": [{"method": "LDA", "program": "our DFT code", "notes": ["Its PAW files were made for PBE, and in tests two programs' LDA formation energies typically differed by 0.01 eV per atom, and by 0.02 in oxides."], "values": {"formation energy": -0.163}, "vCPU_hours": 0.08, "longest_run": "Our DFT code, LDA relaxation (4 atoms, 2,744 k-points, 5 steps): 27 s on 4 vCPUs (AMD EPYC)"}], "GGAs": [{"method": "AM05", "program": "VASP 6.6.1", "values": {"formation energy": -0.147}}, {"method": "BLYP", "program": "our DFT code", "values": {"formation energy": -0.111}, "vCPU_hours": 0.077, "longest_run": "Our DFT code, BLYP relaxation (4 atoms, 2,560 k-points, 6 steps): 29 s on 4 vCPUs (Intel Xeon)"}, {"method": "PBE", "program": "VASP 6.6.1", "values": {"formation energy": -0.124}}, {"method": "PBE", "program": "our DFT code", "values": {"formation energy": -0.123}, "vCPU_hours": 0.084, "longest_run": "Our DFT code, PBE relaxation (4 atoms, 2,700 k-points, 6 steps): 26 s on 4 vCPUs (AMD EPYC)"}, {"method": "PBEsol", "program": "our DFT code", "values": {"formation energy": -0.148}, "vCPU_hours": 0.088, "longest_run": "Our DFT code, PBEsol relaxation (4 atoms, 2,744 k-points, 5 steps): 33 s on 4 vCPUs (AMD EPYC)"}, {"method": "PBEsol", "program": "VASP 6.6.1", "values": {"formation energy": -0.154}}, {"method": "revPBE", "program": "our DFT code", "values": {"formation energy": -0.107}, "vCPU_hours": 0.074, "longest_run": "Our DFT code, revPBE relaxation (4 atoms, 2,560 k-points, 6 steps): 28 s on 4 vCPUs (AMD EPYC)"}, {"method": "RPBE", "program": "our DFT code", "values": {"formation energy": -0.101}, "vCPU_hours": 0.08, "longest_run": "Our DFT code, RPBE relaxation (4 atoms, 2,560 k-points, 6 steps): 29 s on 4 vCPUs (AMD EPYC)"}], "GGAs with dispersion forces": [{"method": "BEEF-vdW", "program": "VASP 6.6.1", "values": {"formation energy": -0.076}}, {"method": "optB86b-vdW", "program": "VASP 6.6.1", "values": {"formation energy": -0.139}}, {"method": "optB88-vdW", "program": "VASP 6.6.1", "values": {"formation energy": -0.133}}, {"method": "PBE+D3", "program": "our DFT code", "values": {"formation energy": -0.131}, "vCPU_hours": 0.084, "longest_run": "Our DFT code, PBE+D3 relaxation (4 atoms, 2,744 k-points, 5 steps): 30 s on 4 vCPUs (Intel Xeon)"}, {"method": "rev-vdW-DF2", "program": "VASP 6.6.1", "values": {"formation energy": -0.139}}, {"method": "revPBE+D3", "program": "our DFT code", "values": {"formation energy": -0.123}, "vCPU_hours": 0.076, "longest_run": "Our DFT code, revPBE+D3 relaxation (4 atoms, 2,744 k-points, 5 steps): 24 s on 4 vCPUs (AMD EPYC)"}, {"method": "rVV10", "program": "VASP 6.6.1", "values": {"formation energy": -0.116}}, {"method": "vdW-DF-cx", "program": "VASP 6.6.1", "values": {"formation energy": -0.15}}, {"method": "vdW-DF2", "program": "VASP 6.6.1", "values": {"formation energy": -0.082}}, {"method": "vdW-DF3-opt2", "program": "VASP 6.6.1", "values": {"formation energy": -0.142}}, {"method": "BEEF-vdW, with its ensemble's spread", "program": "VASP 6.6.1", "relaxed_again_from": "r²SCAN", "uncertainty_of_the_calculation": {"formation energy": 0.07}, "values": {"formation energy": -0.076}}], "meta-GGAs": [{"method": "LAK", "program": "VASP 6.6.1", "values": {"formation energy": 0.01}}, {"method": "MS2", "program": "VASP 6.6.1", "values": {"formation energy": -0.14}}, {"method": "OFR2", "program": "VASP 6.6.1", "notes": ["In our tests this functional took one or more elements, which it isn't run on, to energies that seem too low by over 0.1 eV per atom. A compound could do the same."], "values": {"formation energy": -0.133}}, {"method": "revTPSS", "program": "VASP 6.6.1", "notes": ["In our tests this functional took one or more elements, which it isn't run on, to energies that seem too low by over 0.1 eV per atom. A compound could do the same."], "values": {"formation energy": -0.138}}, {"method": "r²SCAN", "program": "our DFT code", "values": {"formation energy": -0.11, "cohesive energy": 4.73}, "vCPU_hours": 0.15, "longest_run": "Our DFT code, r²SCAN single point with band energies (4 atoms, 512 k-points, bands at 270 k-points): 18 s on 4 vCPUs (AMD EPYC)"}, {"method": "r²SCAN", "program": "VASP 6.6.1", "values": {"formation energy": -0.115, "cohesive energy": 4.76}}, {"method": "r²SCAN", "program": "ABINIT 10.8.3", "values": {"formation energy": -0.12}}, {"method": "r²SCAN+D3", "program": "our DFT code", "values": {"formation energy": -0.115}, "vCPU_hours": 0.1, "longest_run": "Our DFT code, r²SCAN+D3 single point with band energies (4 atoms, 576 k-points, bands at 270 k-points): 17 s on 4 vCPUs (AMD EPYC)"}, {"method": "r²SCAN+D4", "program": "our DFT code", "values": {"formation energy": -0.1}, "vCPU_hours": 0.1, "longest_run": "Our DFT code, r²SCAN+D4 single point with band energies (4 atoms, 576 k-points, bands at 270 k-points): 17 s on 4 vCPUs (AMD EPYC)"}, {"method": "r²SCAN+rVV10", "program": "our DFT code", "values": {"formation energy": -0.117, "cohesive energy": 5.05}, "vCPU_hours": 0.14, "longest_run": "Our DFT code, r²SCAN+rVV10 single point with density of states (4 atoms, 1,728 k-points): 17 s on 4 vCPUs (AMD EPYC)"}, {"method": "r²SCAN-L", "program": "VASP 6.6.1", "notes": ["In our tests this functional took one or more elements, which it isn't run on, to energies that seem too low by over 0.1 eV per atom. A compound could do the same."], "values": {"formation energy": -0.079}}, {"method": "SCAN", "program": "VASP 6.6.1", "values": {"formation energy": -0.138}}, {"method": "r²SCAN+rVV10, corrected for spin–orbit coupling", "program": "our DFT code", "structure_from": "r²SCAN+rVV10", "spin_orbit_shift_from": {"formation energy": "r²SCAN+rVV10+SOC in our DFT code", "cohesive energy": "r²SCAN+rVV10+SOC in our DFT code"}, "values": {"formation energy": -0.118}, "vCPU_hours": 0.062, "longest_run": "Our DFT code, r²SCAN+rVV10+SOC single point with density of states (4 atoms, 1,728 k-points): 14 s on 16 vCPUs (AMD EPYC)"}, {"method": "r²SCAN, corrected for spin–orbit coupling", "program": "our DFT code", "structure_from": "r²SCAN", "spin_orbit_shift_from": {"formation energy": "r²SCAN+SOC in our DFT code", "cohesive energy": "r²SCAN+SOC in our DFT code"}, "values": {"formation energy": -0.111}, "vCPU_hours": 0.08, "longest_run": "Our DFT code, r²SCAN+SOC single point with density of states (4 atoms, 1,728 k-points): 18 s on 16 vCPUs (AMD EPYC)"}], "hybrid functionals": [{"method": "B3LYP", "program": "our DFT code", "values": {"formation energy": -0.097}, "vCPU_hours": 2.1, "longest_run": "Our DFT code, B3LYP relaxation (4 atoms, 405 k-points, 7 steps): 7.5 min on 16 vCPUs (Intel Xeon)"}, {"method": "HSE06", "program": "our DFT code", "values": {"formation energy": -0.107}, "vCPU_hours": 1.1, "longest_run": "Our DFT code, HSE06 relaxation (4 atoms, 405 k-points, 5 steps): 3.4 min on 16 vCPUs (AMD EPYC)"}, {"method": "HSE06", "program": "VASP 6.6.1", "values": {"formation energy": -0.101}}, {"method": "HSE06+D3", "program": "our DFT code", "values": {"formation energy": -0.132}, "vCPU_hours": 0.88, "longest_run": "Our DFT code, HSE06+D3 relaxation (4 atoms, 405 k-points, 5 steps): 2.8 min on 16 vCPUs (AMD EPYC)"}, {"method": "HSEsol", "program": "our DFT code", "values": {"formation energy": -0.131}, "vCPU_hours": 0.96, "longest_run": "Our DFT code, HSEsol relaxation (4 atoms, 405 k-points, 5 steps): 3.1 min on 16 vCPUs (AMD EPYC)"}, {"method": "PBE0", "program": "our DFT code", "values": {"formation energy": -0.109}, "vCPU_hours": 1.3, "longest_run": "Our DFT code, PBE0 relaxation (4 atoms, 405 k-points, 5 steps): 4.2 min on 16 vCPUs (Intel Xeon)"}, {"method": "r²SCAN0", "program": "our DFT code", "values": {"formation energy": -0.104}, "vCPU_hours": 0.8, "longest_run": "Our DFT code, r²SCAN0 relaxation (4 atoms, 405 k-points, 4 steps): 2.5 min on 16 vCPUs (AMD EPYC)"}, {"method": "r²SCANh", "program": "our DFT code", "values": {"formation energy": -0.108}, "vCPU_hours": 0.61, "longest_run": "Our DFT code, r²SCANh relaxation (4 atoms, 405 k-points, 4 steps): 1.8 min on 16 vCPUs (AMD EPYC)"}, {"method": "HSE06, corrected for spin–orbit coupling", "program": "our DFT code", "structure_from": "HSE06", "spin_orbit_shift_from": {"formation energy": "r²SCAN+SOC in our DFT code"}, "values": {"formation energy": -0.107}, "vCPU_hours": 0.071, "longest_run": "Our DFT code, r²SCAN+SOC single point with density of states (4 atoms, 1,728 k-points): 16 s on 16 vCPUs (AMD EPYC)"}], "the RPA": [{"method": "RPA", "program": "VASP 6.6.1", "structure_from": "r²SCAN", "uncertainty_of_the_calculation": {"formation energy": 0.03, "cohesive energy": 0.15}, "notes": ["The RPA's orbitals, r²SCAN's and not PBEsol's, were chosen here partly because they matched measured energies and volumes slightly better, in tests that may have included this crystal."], "values": {"formation energy": -0.09, "cohesive energy": 4.63}}]}, "without_a_value": [{"methods": ["AFQMC on cohesion, on r²SCAN in our DFT code"], "why": "Our set-up doesn't run it: AFQMC isn't set up for Hf, for want of an atomic dataset with which its Hartree–Fock and RPA parts are known to be sound."}, {"methods": ["diffusion Monte Carlo on cohesion, on r²SCAN in our DFT code"], "why": "Our set-up doesn't run it: This tool has no energy for a free atom of Hf."}]}